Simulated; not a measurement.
{"formula": "Ba3SrSb3", "space_group": "P2_13", "property": "relaxed structure and formation energy", "method": {"name": "r²SCAN+rVV10", "program": "our DFT code"}, "notes": ["A learned potential took the relaxation's first steps, and DFT finished it. No distortion of lower symmetry was looked for, except any that an order of spins or orbitals brings, so the crystal may be unstable against one.", "The values with spin–orbit coupling rest on a further run, with no atom moved. All the others leave it out. In our tests on six compounds, our DFT code and VASP differed by 0.01 eV per atom on average in the coupling's effect on the formation energy.", "The hull is built from a list of measured and predicted phases of these elements, in the same method. Most of those were relaxed by a learned potential and then loosely by DFT, which in a few left the potential's cell as it was.", "The states at the Fermi level are averaged over about 0.1 eV.", "A label such as Ba1 counts that element's sites, in the structure's order.", "The formation energy is relative to bcc Ba, fcc Sr (ferromagnetic in r²SCAN+rVV10, unlike the real metal; the moments lower that metal by about 8 meV per Sr atom) and rhombohedral Sb.", "Our list of phases has no other structure of this formula, so none was compared."], "caution": "Some of these results are doubtful; see the notes after them.", "values": {"formation_energy_eV_per_atom": -1.257, "energy_above_hull_meV_per_atom": 44, "cohesive_energy_eV_per_atom": 3.69, "band_gap_eV": 0.0, "states_at_fermi_level_per_eV_per_atom": 1.02, "unenhanced_sommerfeld_coefficient_mJ_per_K2_per_mol_of_atoms": 2.41, "density_g_per_cm3": 5.22, "volume_Å3_per_atom": 39.33, "magnetic_order": "none", "formation_energy_with_spin_orbit_eV_per_atom": -1.269, "band_gap_with_spin_orbit_eV": 0.0, "states_at_fermi_level_with_spin_orbit_per_eV_per_atom": 0.75, "dimensions_of_bonding": 3, "is_polar": false, "nearest_neighbours_Å": {"Sr–Sb": 3.42, "Ba–Sb": 3.45}, "neighbours": {"Ba1": "6 Sb (3 at 3.45 and 3 at 3.73 Å) and 3 Ba at 3.94 Å", "Ba2": "6 Sb (3 at 3.50 and 3 at 3.64 Å) and 3 Sr at 3.96 Å", "Ba3": "6 Sb (3 at 3.48 and 3 at 3.71 Å) and 3 Ba at 3.94 Å", "Sr": "6 Sb (3 at 3.42 and 3 at 3.68 Å) and 3 Ba at 3.96 Å", "Sb": "2 Sr at 3.42 and 3.68 Å and 6 Ba at 3.45 to 3.73 Å"}, "lowest_mixture_of_other_formulas": [{"formula": "Ba2Sr3Sb4", "space_group": "P2_1/c", "share_of_atoms": 0.429, "formation_energy_eV_per_atom": -1.295, "structure_is_by_analogy": true}, {"formula": "Ba3Sb2", "space_group": "Pnma", "share_of_atoms": 0.357, "formation_energy_eV_per_atom": -1.299, "structure_is_from": "our own calculations"}, {"formula": "Ba5Sb4", "space_group": "Cmce", "share_of_atoms": 0.214, "formation_energy_eV_per_atom": -1.316, "structure_is_from": "the Materials Project"}], "energy_above_that_mixture_meV_per_atom": 44}, "structure": {"cell": {"a": 10.327}, "sites": [["Ba", "4a", 0.0743, 0.0743, 0.0743], ["Ba", "4a", 0.3215, 0.3215, 0.3215], ["Ba", "4a", 0.5739, 0.5739, 0.5739], ["Sr", "4a", 0.8232, 0.8232, 0.8232], ["Sb", "12b", 0.0051, 0.7503, 0.1203]], "relaxed_in": "r²SCAN+rVV10", "before_relaxation": {"source": "a calculated one from the Alexandria database", "space_group": "P2_13", "cell": {"a": 10.441}, "sites": [["Ba", "4a", 0.0725, 0.0725, 0.0725], ["Ba", "4a", 0.3204, 0.3204, 0.3204], ["Ba", "4a", 0.5725, 0.5725, 0.5725], ["Sr", "4a", 0.8214, 0.8214, 0.8214], ["Sb", "12b", 0.0052, 0.7501, 0.1202]]}}, "notes_on_the_results": {"notes": ["No lower state came from starting with parallel or opposed spins.", "Its Fermi level lies about 0.4 eV below a gap of about 1.3 eV, with 4 holes between them for every 28 atoms.", "Spin–orbit coupling's change in the states at the Fermi level is so large that it may come from a sharp peak in the density of states, and is then unreliable."], "on_the_method": {"known_error": "On compounds with a large volume per atom in our tests, it missed measured formation enthalpies by 0.06 eV per atom and volumes by 1.7% on average. Its competing phases and elements may have used any of our builds. Put on one zero, their energies agreed within 0.13 meV per atom in nine of ten, but about one magnetic run in fifty ended in another state."}}, "run_times": {"relaxation_and_ground_state": ["The learned potential PET-MAD, first guess at the structure, which DFT may not use (28 atoms): 8 s on 4 vCPUs (Intel Xeon).", "Our DFT code, r²SCAN+rVV10 single point, 11 runs: from 9 s (28 atoms, 32 k-points, light settings) to 2.2 min (56 atoms, 16 k-points, spin-polarised, light settings) on 16 vCPUs, summing to 10 min.", "Our DFT code, r²SCAN+rVV10 relaxation, 2 runs (28 atoms): 38 s (32 k-points, 5 steps) and 43 s (5×5×5 k-mesh, 2 steps) on 16 vCPUs (Intel Xeon).", "Our DFT code, r²SCAN+rVV10 single point with band energies (28 atoms, 54 k-points, bands at 32 k-points): 59 s on 16 vCPUs (Intel Xeon).", "Our DFT code, r²SCAN+rVV10 single point with density of states (28 atoms, 3×3×3 k-mesh, 6×6×6 k-mesh for the density of states): 49 s on 16 vCPUs (Intel Xeon).", "Our DFT code, r²SCAN+rVV10+SOC single point with density of states (28 atoms, 3×3×3 k-mesh, 6×6×6 k-mesh for the density of states): 2.1 min on 16 vCPUs (Intel Xeon).", "Together these used 4.1 vCPU-hours."]}}